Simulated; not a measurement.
{"formula": "FeRh2Pd", "space_group": "P4/mmm", "property": "orbital make-up of the electronic states", "method": {"name": "r²SCAN, with Löwdin's projections of the states", "program": "our DFT code", "known_error": "In our tests on 61 crystals, our DFT code and VASP agreed within 0.05 eV on a centre and 1 point on a share nine times in ten, but another choice of orbitals often changes a share by 10 to 60% of itself, and typically moves a centre by 0.1 eV, or by 0.3 for an early metal's d and 0.7 for a metal's p."}, "notes": ["Our DFT code projects the states on free atoms' orbitals, made orthogonal by Löwdin's method, and our own script averages over energy, so counts and shares are approximate.", "A shell's centre is the mean energy of the middle 80% of its filled states, over all its element's atoms, and its marks are the means around their 10% and 90% points. Its count includes its share of the bonds, so a formally empty shell has one too.", "Energies are from the Fermi level, and states are counted down to −12 eV. A shell may have gaps between its marks, so its centre is a mean and needn't be a level. Weight in a distant band can pull a mark far out, and the centre too.", "Densities of states are of both spins, and are converged to about 5%, except beside narrow peaks and in dips. Those at the Fermi level are averaged over about 0.1 eV, so beside a steep edge they take in its tail.", "The rest of the states lies in shells that aren't named, such as most elements' outer s, or in no orbital, as between the atoms. Most metals' empty p shells aren't projected on, so their neighbours' counts and shares take in part of that weight.", "The remaining notes are on the crystal's structure and ground state.", "r²SCAN puts the magnetic metals Cr, Fe and Co too low in energy beside many of their compounds, so one that has been made can seem unstable, most of all where that element is among its competing phases.", "r²SCAN can give a metal moments that are too large, or that the real one lacks, and can choose the wrong order."], "caution": "The crystal's structure or ground state is in some doubt; see the notes after the results.", "values": {"filled_shells": {"Fe 3d": {"electrons_per_atom": 6.4, "centre_eV": -3.72, "lower_mark_eV": -5.5, "upper_mark_eV": -1.2}, "Rh 4d": {"electrons_per_atom": 8.3, "centre_eV": -2.68, "lower_mark_eV": -5.1, "upper_mark_eV": -0.5}, "Pd 4d": {"electrons_per_atom": 9.2, "centre_eV": -2.92, "lower_mark_eV": -4.9, "upper_mark_eV": -0.7}}, "states_at_the_fermi_level_per_eV_per_atom": 1.16, "mean_states_per_eV_per_atom_in_ranges_from_the_fermi_level": {"−1.5 to 0 eV": 1.33, "−0.3 to 0 eV": 1.26, "0 to 0.3 eV": 0.81, "0 to 1.5 eV": 0.94}, "shares_at_the_fermi_level_percent": {"Rh 4d": 59, "Pd 4d": 25, "Fe 3d": 9, "the rest": 7}, "states_at_the_fermi_level_per_eV_per_atom_of_its_element": {"Fe 3d": 0.4, "Rh 4d": 1.36, "Pd 4d": 1.17}}, "structure": {"cell": {"a": 2.749, "c": 7.278}, "sites": [["Fe", "1a", 0, 0, 0], ["Rh", "2h", 0.5, 0.5, 0.2293], ["Pd", "1b", 0, 0, 0.5]], "relaxed_in": "r²SCAN", "starting_structure": "a calculated one from the Alexandria database"}, "ground_state": {"method": "r²SCAN", "program": "our DFT code", "energy_above_hull_meV_per_atom": 89, "magnetic_order": "antiferromagnetic"}, "notes_on_the_results": {"notes": ["Within 1.5 eV of the Fermi level the density of states, per eV and atom and averaged over about 0.1 eV, is highest (1.50) at −1.20 eV. Within 1.5 eV of the Fermi level it is lowest (0.63) at the upper end of that range.", "The remaining notes are on the crystal's structure and ground state.", "A non-collinear magnetic order, of which none was calculated, is likely to be lower.", "In its magnetic order, a distortion shifts atoms by up to 0.03 Å, which is averaged out in the structure that is given."]}, "run_times": {"this_property": ["Our DFT code, r²SCAN single point with density of states (16 atoms, 225 k-points, 1,377-point k-mesh for the density of states, spin-polarised): 86 s on 16 vCPUs (Intel Xeon)."]}}